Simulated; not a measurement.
{"formula": "CoMn2Ti3(PO4)6", "space_group": "P1", "property": "band gap and magnetic moments under pressure", "method": {"name": "r²SCAN+U (U = 2.3 eV on Co, 1.7 eV on Mn and 1.4 eV on Ti), from cells of slightly less and more volume with the shape and atoms relaxed, at 0 K", "program": "dft", "known_error": "In our tests of r²SCAN on nine mostly stiff crystals without moments, the gap's dE/d ln V was on average 1.0 eV from the measured one and its dE/dP 7 meV per GPa, though a soft crystal's error per GPa can be many times that, and those tests say nothing of a magnet's slopes."}, "notes": ["The remaining notes are on the crystal's structure and ground state.", "In our tests on oxides, the gap in r²SCAN with a U missed measured ones by 0.5 eV on average, and was about as often too wide as too narrow.", "r²SCAN+U can choose the wrong magnetic order, or give one to a crystal that really has none.", "With a U, an order of the d orbitals can distort a crystal far more than it really does."], "caution": "Some of these results are doubtful; see the notes after them.", "structure": {"cell": {"a": 8.558, "b": 8.567, "c": 8.568, "alpha": 60.12, "beta": 60.09, "gamma": 60.16}, "sites": [["Co", "1a", 0, 0, 0], ["Mn", "1a", 0.3574, 0.3594, 0.3607], ["Mn", "1a", 0.8583, 0.8627, 0.8634], ["Ti", "1a", 0.2085, 0.2116, 0.2126], ["Ti", "1a", 0.5018, 0.5045, 0.5061], ["Ti", "1a", 0.712, 0.7155, 0.7156], ["P", "1a", 0.1021, 0.4021, 0.8142], ["P", "1a", 0.3155, 0.9027, 0.6051], ["P", "1a", 0.3983, 0.8123, 0.1072], ["P", "1a", 0.602, 0.3188, 0.9036], ["P", "1a", 0.8094, 0.1062, 0.402], ["P", "1a", 0.9005, 0.6043, 0.3196], ["O", "1a", 0.0515, 0.247, 0.8384], ["O", "1a", 0.096, 0.4428, 0.3018], ["O", "1a", 0.127, 0.901, 0.7656], ["O", "1a", 0.1633, 0.3555, 0.9799], ["O", "1a", 0.243, 0.8351, 0.0578], ["O", "1a", 0.2646, 0.4378, 0.619], ["O", "1a", 0.2977, 0.0982, 0.4438], ["O", "1a", 0.3513, 0.9787, 0.1678], ["O", "1a", 0.377, 0.7486, 0.5244], ["O", "1a", 0.4352, 0.6173, 0.2691], ["O", "1a", 0.4407, 0.2998, 0.0994], ["O", "1a", 0.4779, 0.861, 0.6662], ["O", "1a", 0.5207, 0.3803, 0.7498], ["O", "1a", 0.5918, 0.807, 0.9407], ["O", "1a", 0.6139, 0.2679, 0.4396], ["O", "1a", 0.6621, 0.4818, 0.8619], ["O", "1a", 0.7459, 0.5239, 0.3809], ["O", "1a", 0.7632, 0.1313, 0.9008], ["O", "1a", 0.8031, 0.9401, 0.5958], ["O", "1a", 0.8335, 0.0578, 0.2458], ["O", "1a", 0.8583, 0.6654, 0.482], ["O", "1a", 0.8995, 0.7647, 0.1312], ["O", "1a", 0.9366, 0.596, 0.8075], ["O", "1a", 0.9753, 0.1671, 0.3563]], "relaxed_in": "r²SCAN+U (U = 2.3 eV on Co, 1.7 eV on Mn and 1.4 eV on Ti)", "starting_structure": "a calculated one from the Materials Project"}, "values": {"gap_slope_with_pressure_meV_per_GPa": null, "gap_slope_with_log_volume_eV": null, "least_direct_gap_slope_with_log_volume_eV": null, "log_moment_slope_with_log_volume": 0.0, "hydrostatic_bulk_modulus_GPa": 128}, "ground_state": {"method": "r²SCAN+U", "program": "dft", "energy_above_hull_meV_per_atom": 15, "band_gap_eV": 1.76, "magnetic_order": "ferromagnetic", "kind_of_order_is_decided_in_this_method": false}, "notes_on_the_results": {"notes": ["With 2% less and more volume (steps of 0.02 in ln V), and the shape and atoms relaxed, in the same magnetic order, the pressure changes by +2.59 and −2.53 GPa, which is a bulk modulus of 128 GPa. Each 1% of volume changes a by 0.35%, b by 0.35% and c by 0.36%, and the angles too.", "The r²SCAN+U gap changes by +15 meV when squeezed and by +12 meV when stretched. Those make no single slope. The squeezed side alone gives a dE/d ln V of −0.76 eV and the stretched side 0.62, and neither counts as a result.", "The least direct gap changes by +12 meV when squeezed and by +13 meV when stretched. Those make no single slope. The squeezed side alone gives a dE/d ln V of −0.62 eV and the stretched side 0.65, and neither counts as a result.", "The integral of the spin density's size, which is 0.36 μB per atom, changes by 0.00% when squeezed and by 0.00% when stretched, so d ln m/d ln V is 0.00. The net moment doesn't change.", "The remaining notes are on the crystal's structure and ground state.", "The crystal's structure is within 0.1 Å of space group R3.", "The crystal's relaxation began in space group R3 with 36 atoms in the primitive cell, and didn't keep that symmetry.", "The magnetic order is undecided, since the lowest states are too close to rank with confidence."]}, "run_times": {"this_property": ["r²SCAN+U relaxation in a fixed cell, 11 runs (36 atoms, 108 k-points, spin-polarised): from 2.8 min (1 step) to 10 min (6 steps) on 16 vCPUs (AMD EPYC), summing to 86 min.", "r²SCAN+U single point with band energies, 3 runs (36 atoms, 108 k-points, bands at 51 k-points, spin-polarised): 2.4 to 3.9 min each on 16 vCPUs (AMD EPYC), summing to 8.8 min.", "Together these used 25 vCPU-hours."]}}